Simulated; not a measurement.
{"reaction": "[BeMe2]2 → 2 BeMe2", "what": "Splitting the dimer of dimethylberyllium, in the gas", "ligands": {"Me": "methyl"}, "about": "Each species is calculated as one uncharged molecule in vacuum, in its lowest form found, whatever its form in a real solid, liquid or vapour. Molecules are chosen to fill series, and some have never been made.", "series": ["Splitting the dimer of MMe2, in the gas", "Splitting the dimer of BeZ2, in the gas"], "method": {"program": "The DFT code, in Gaussian basis sets, with all electrons and scalar relativity (X2C).", "structures": "Shapes, conformers and spins were searched with the learned potential OrbMol-v2. The lowest few of each spin were then relaxed in PBE0-D3(BJ), which also gave the harmonic vibrations. That used x2c-TZVPPall on C and H, and the energies' basis on other atoms.", "energies": "Single points on those structures, each with a search for lower electronic states, in x2c-TZVPPall (quadruple zeta from K on) with added diffuse functions, and with no counterpoise correction. Open shells are unrestricted, and so is a singlet where that lowers it. Each species has the spin that is lowest in ωB97M-V, which is the main method. ωB97M(2) is a double hybrid.", "CCSD(T)": "On restricted Hartree–Fock orbitals, in x2c-TZVPPall, plus MP2's change on going to x2c-QZVPPall with added diffuse functions. Hf to Hg instead have cc-pwCVTZ-PP and cc-pwCVQZ-PP, with core potentials. The valence is correlated, with any shells just under it, and the rest is frozen. It isn't extrapolated to a complete basis.", "thermal_terms": "An ideal gas at 1 bar, of rigid rotors with PBE0-D3(BJ)'s unscaled harmonic vibrations. The entropy of modes under about 100 cm⁻¹ is damped by Grimme's formula. Only one conformer counts, so entropies and free energies of floppy molecules are rough. All the methods share these terms, and the spin–orbit shift.", "charges_and_bond_orders": "Intrinsic charges and spin populations come from the DFT code's own form of intrinsic atomic orbitals, and bond orders are Wiberg–Mayer indices in similar orbitals.", "spin_orbit_coupling": "Only degenerate radicals' first-order lowering is counted, from their PBE0 orbitals, or for a free atom from the DFT code's built-in PBE atom."}, "check_against_measurements": "This reaction counts as unchecked, as the check had too few cases like it. On 20 measured enthalpies of splitting dimers (halides of Li, Na, K, Al, Ga, In, Sn and Fe, and Al2Me6), ωB97M-V is off by a mean of 5 kJ/mol (3.1%), and passes the marks that were set beforehand.", "check_of_the_search": "Of 139 random reactions that were searched again, with 2.5 times the effort and other random starts, 0 of 263 species and 2 of 32 saddles came out over 4 kJ/mol lower. The largest fall in a barrier was 41 kJ/mol (13%). The reaction enthalpies moved by a mean of 0.1 kJ/mol (0.04%). That leaves out 1 whose repeat hadn't ended.", "products_less_reactants": {"enthalpy_at_298_K_kJ_per_mol": {"ωB97M-V": 64.6, "PBE0-D3(BJ)": 83.3, "r²SCAN-D4": 79.6, "ωB97M(2)": 63.6, "CCSD(T)": 69.9}, "agreement": "The 5 values agree on its sign. They span 20 kJ/mol, or 31% of ωB97M-V's.", "its_parts_kJ_per_mol": {"ωB97M-V electronic energy": 72.2, "spin–orbit shift": 0.0, "PBE0-D3(BJ) zero-point energy": -10.8, "heating to 298 K": 3.2}, "PBE0-D3(BJ)_entropy_at_298_K_J_per_mol_K": 161, "ωB97M-V_Gibbs_energy_at_1_bar_kJ_per_mol": {"298 K": 17, "500 K": -16, "700 K": -48}, "D3(BJ)_dispersion's_part_of_PBE0's_value_kJ_per_mol": 15.2}, "ceilings_on_the_rate": {"method": "A rough ceiling, as no path was searched: the equilibrium constant, times the rate at which the two products would rejoin if every collision of hard spheres 5 Å across did so, and at most kT/h. A barrier to rejoining, a change of spin or the need to line up makes the real rate lower, perhaps by powers of ten. It's the forward rate alone, in the high-pressure limit, so a small molecule at a reactor's pressure can be far slower, and a surface far faster. The rates aren't checked against measurements, and an error of 10 kJ/mol changes one 8-fold at 300 °C. The methods share their entropies, whose error can be tenfold too, and isn't in the spread.", "200 °C": {"log10_of_the_rate_per_s": {"ωB97M-V": 10.9, "PBE0-D3(BJ)": 8.9, "r²SCAN-D4": 9.3, "ωB97M(2)": 11.1, "CCSD(T)": 10.4}, "spread_across_methods_in_powers_of_ten": 2.2, "in_ωB97M-V": {"set_by": "the products' parting", "ΔH_kJ_per_mol": 63, "log10_of_the_prefactor_of_exp(−ΔH/RT)_per_s": 17.9}}, "300 °C": {"log10_of_the_rate_per_s": {"ωB97M-V": 12.1, "PBE0-D3(BJ)": 10.4, "r²SCAN-D4": 10.8, "ωB97M(2)": 12.2, "CCSD(T)": 11.7}, "spread_across_methods_in_powers_of_ten": 1.8, "in_ωB97M-V": {"set_by": "the products' parting", "ΔH_kJ_per_mol": 62, "log10_of_the_prefactor_of_exp(−ΔH/RT)_per_s": 17.7}}, "400 °C": {"log10_of_the_rate_per_s": {"ωB97M-V": 13.0, "PBE0-D3(BJ)": 11.5, "r²SCAN-D4": 11.8, "ωB97M(2)": 13.0, "CCSD(T)": 12.6}, "spread_across_methods_in_powers_of_ten": 1.5, "in_ωB97M-V": {"set_by": "the products' parting", "ΔH_kJ_per_mol": 60, "log10_of_the_prefactor_of_exp(−ΔH/RT)_per_s": 17.6}}}, "species": [{"species": "[BeMe2]2", "name": "dimethylberyllium dimer", "formula": "C4H12Be2", "spin": "singlet", "starts_relaxed": {"by the learned potential": 56, "by DFT, until clearly higher": 2}, "in_PBE0-D3(BJ)": {"bonds_to_the_centre": [{"ligand": "Me", "count": 2, "binds": "bridging", "distances_Å": {"Be–C": [1.833, 1.834]}, "sum_of_those_bonds'_orders": 0.5, "ligand's_intrinsic_charge_e": -0.75}, {"ligand": "Me", "count": 2, "distances_Å": {"Be–C": 1.703}, "bond_order": 0.5, "relaxed_force_constant_N_per_m": 247, "ligand's_intrinsic_charge_e": -0.73}], "angles_degrees": {"C–Be–C": [109, 125, 126]}, "distance_between_the_centres_Å": 1.99, "bond_order_between_the_centres": 0.04, "centre's_charge_e": {"intrinsic": 1.48, "Bader": 1.68}, "dipole_moment_D": 1.77, "highest_filled_level_eV": -7.6, "orbital_gap_eV": 7.16, "zero_point_energy_kJ_per_mol": 385.9, "entropy_at_298_K_J_per_mol_K": 401, "strongest_harmonic_infrared_bands_[cm⁻¹,km/mol]": [[814, 85], [861, 271], [922, 300], [1233, 121], [1266, 81]], "atoms_Å": "Be 0.000 0.000 0.000; C -0.497 1.433 -1.029; H -0.264 2.409 -0.606; H -1.485 1.149 -0.637; H -0.667 1.588 -2.105; C 0.863 -1.222 -1.065; H 0.866 -1.430 -2.144; H 1.802 -1.607 -0.671; H 0.067 -1.869 -0.668; Be 0.945 0.504 -1.677; C -0.296 -0.190 1.666; H 0.635 -0.350 2.222; H -0.919 -1.067 1.879; H -0.794 0.667 2.129; C 2.178 1.145 -2.661; H 3.001 1.520 -2.038; H 1.857 1.992 -3.275; H 2.627 0.410 -3.337"}}, {"species": "BeMe2", "name": "dimethylberyllium", "formula": "C2H6Be", "spin": "singlet", "starts_relaxed": {"by the learned potential": 16, "by DFT, until clearly higher": 1}, "in_PBE0-D3(BJ)": {"bonds_to_the_centre": [{"ligand": "Me", "count": 2, "distances_Å": {"Be–C": 1.68}, "bond_order": 0.52, "relaxed_force_constant_N_per_m": 266, "ligand's_intrinsic_charge_e": -0.7}], "angles_degrees": {"C–Be–C": [180]}, "centre's_charge_e": {"intrinsic": 1.4, "Bader": 1.69}, "dipole_moment_D": 0.0, "highest_filled_level_eV": -8.05, "orbital_gap_eV": 7.77, "zero_point_energy_kJ_per_mol": 187.6, "entropy_at_298_K_J_per_mol_K": 281, "strongest_harmonic_infrared_bands_[cm⁻¹,km/mol]": [[207, 11], [746, 229], [1109, 46], [1251, 172], [3100, 48]], "atoms_Å": "Be 0.000 0.000 0.000; C 1.514 -0.164 -0.709; H 1.698 -1.186 -1.057; H 1.632 0.492 -1.578; H 2.323 0.084 -0.014; C -1.515 0.166 0.707; H -1.591 1.079 1.307; H -1.752 -0.670 1.373; H -2.314 0.211 -0.040"}}], "notes_on_the_results": {"remarks": ["The dimer is bridged by 2 Me."]}, "run_times": ["search over shapes, conformers and spins, with the learned potential OrbMol-v2, 2 runs (9 to 18 atoms): 17 to 122 s each on 4 vCPUs (AMD EPYC).", "PBE0-D3(BJ) relaxations and vibrations, in the DFT code (18 atoms): 65 s on 8 vCPUs (AMD EPYC).", "single points in four functionals, with PBE0's charges and bond orders, in the DFT code (18 atoms): 60 s on 8 vCPUs (AMD EPYC).", "PBE0-D3(BJ) relaxations and vibrations, in the DFT code (9 atoms): 30 s on 4 vCPUs (AMD EPYC).", "single points in four functionals, with PBE0's charges and bond orders, in the DFT code (9 atoms): 40 s on 4 vCPUs (AMD EPYC).", "CCSD(T) in a triple-zeta basis, and MP2 in a quadruple-zeta one, in the DFT code (18 atoms): 52 s on 16 vCPUs (AMD EPYC).", "CCSD(T) in a triple-zeta basis, and MP2 in a quadruple-zeta one, in the DFT code (9 atoms): 13 s on 8 vCPUs (AMD EPYC)."]}